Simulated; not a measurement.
{"formula": "Zr3IrZn2", "space_group": "P-3m1", "property": "Mössbauer parameters", "of": {"nucleus": "193Ir"}, "method": {"name": "r²SCAN", "program": "dft", "known_error": "These runs use's own PAW data, which differ from the ground state's."}, "notes": ["Spin–orbit coupling is left out, which can move the gradients at and beside Ir. In our tests it moved some heavy elements' by next to nothing, and Bi's in Bi₂Se₃ by over half."], "structure": {"cell": {"a": 4.674, "c": 5.754}, "sites": [["Zr", "1a", 0, 0, 0], ["Zr", "2d", "1/3", "2/3", 0.3335], ["Ir", "1b", 0, 0, 0.5], ["Zn", "2d", "1/3", "2/3", 0.8346]], "relaxed_in": "r²SCAN", "starting_structure": "a calculated one from the Alexandria database"}, "values": {"sites": {"Ir": {"isomer_shift_mm_per_s": 1.76, "quadrupole_splitting_mm_per_s": 0.45, "Vzz_1e21_V_per_m2": 2.95, "asymmetry": 0, "Vzz_axis": "along c (towards a neighbouring Zr)"}}}, "ground_state": {"method": "r²SCAN", "program": "dft", "energy_above_hull_meV_per_atom": 86, "magnetic_order": "none"}, "notes_on_the_results": {"notes": ["The parameters are for atoms at rest. Velocities are for the γ ray of 73 keV. The splitting has the sign of eQVzz, for the ground level's tabulated quadrupole moment Q of +751 mb (Stone, IAEA, INDC(NDS)-0833, 2021).", "By Löwdin's projections in the DFT code, Ir's d orbitals hold 7.96 electrons, and dxy + dx²−y² − (dxz + dyz)/2 − dz² is 0.00, with z along the axis of Vzz. These counts move charge from anions to cations, so they compare only between sites with like neighbours, and to about 0.03 electron. A positive imbalance makes Vzz more positive, but uneven p orbitals, which aren't counted, often outweigh it.", "The isomer shift is against Ir metal, from the density at the nucleus by a straight line that is fitted to the measured shifts of 7 sites. So few sites make the known error itself unsure, and five of them are complex ions, which we calculated in salts of our own choice."]}, "run_times": {"this_property": ["r²SCAN single point with electric field gradients (6 atoms, 3,888 k-points): 1.7 min on 4 vCPUs (Intel Xeon).", "r²SCAN single point with electric field gradients on a coarser k-mesh as a check (6 atoms, 2,112 k-points): 40 s on 4 vCPUs (Intel Xeon).", "r²SCAN single point (6 atoms, 972 k-points): 16 s on 4 vCPUs (AMD EPYC).", "Together these used 11 vCPU-minutes."]}}